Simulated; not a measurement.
{"step": "Ta(CH3)3Cl2* → Ta(CH2)(CH3)2Cl2* + H*", "covered_by": "CH3*, 10 in the cell, or 6.5 a nm²", "face": "TaSi₂(10-12)", "about": "Part of a network of reactions for the thermal atomic layer deposition of TaSi2 on itself. The slab was cut from the crystal at rev-vdW-DF2's lattice (a = 4.800, c = 6.586 Å), and is 7.6 Å thick, with its lowest 52% of atoms held and Si outermost. In rev-vdW-DF2 it had the lowest surface energy of 24 endings of 6 low-index faces that aren't polar, each in its smallest cell, at chemical potentials midway between those of the film's equilibria with its two neighbouring solids. In rev-vdW-DF2's tests of this slab with Cl, CO and an adatom, a finer k-mesh than the energies' moved an energy of adsorption by up to 0.009 eV (0.6%), a wider cell (where the site was the same) by 0.01 eV (0.7%), and more held layers by 0.06 eV (3.8%), where the percentages are of those energies' mean size.", "method": "Plane-wave PAW DFT in our DFT code. rev-vdW-DF2 made the structures and vibrations, from starts that learned potentials proposed, and r²SCAN+rVV10, optB88-vdW and RPBE are single points on those structures. optB88-vdW is close kin to rev-vdW-DF2, so their agreement shows little. RPBE has no dispersion, so it binds large fragments too weakly, to the slab and to each other. A star marks what is adsorbed. Energies are electronic, with no zero-point energy unless they say so. PET-MAD ran with D3 dispersion. The slab is Ta27Si60, with its lowest 45 atoms held, in a cell of 1.53 nm² by 25 Å, with a dipole correction. Its k-mesh is 2×2 shifted for structures and 3×3 shifted for energies, which are extrapolated from a Gaussian smearing of 0.2 eV. Each energy had a search for lower electronic states. rev-vdW-DF2's also tested for a magnet, and the other methods have spin only where it found one. In a bond or a structure the slab's atoms are marked (s) and the layer's (l), and z is from the slab's highest atom under the layer alone. Atoms count as bonded within 1.22 times the sum of their covalent radii plus 0.1 Å, and hollows of different stacking aren't told apart. Wavenumbers are with the slab held still, so by the reduced mass the stretch of a bond to one of its atoms is too low, by up to about half where that atom is much the lighter. The layer is held still too, so the stretch of a heavy atom's bond to one of its light atoms can be several times too low. The layer's copies are spectators, and whatever the equation names is added to them. Every structure has that same count, which stay whole on the slab but are arranged anew, and its energy is taken against the layer alone, as its own search arranged it, which needn't be the lowest way. What is added can squeeze the spectators into the rest of a small cell, which can cost more than on a wide face at this coverage. Only a metal atom that is added, bare or in a complex, may bond to spectators, and not if one of its ligands is their like. Any other bond to one counts as another species, and so as another step. Whether such a layer would form, or last at a process's temperature, isn't tested here. Each reactant and product is at its lowest found, in a cell of its own with the whole layer. But Ta(CH3)3Cl2* was sought by landing the free molecule, so a lower form may lie behind a barrier. A path may pass through such a form, and the values still count from the given one.", "the_layer_alone_in_rev-vdW-DF2": {"copies_by_their_bonds": {"C to 1 Si": 6, "C to 1 Si and 1 Ta; H to 1 Ta": 4}, "it_rebuilds_the_face": "It moves atoms of the slab by up to about 0.9 Å."}, "search": "The learned potential PET-MAD began 18 scans and 40 guesses with the bonds half made, tried tops in 112 further arrangements of the spectators, and refined the lowest. DFT tried 2 of its lowest paths, and a lower one may exist. Moves between sites, of the spectators too, are taken to be faster than the step.", "known_errors": ["Against 15 barriers of small molecules on Ru, Rh, Ir and NiAl, derived from measurements (three are those of functionals that match molecular beams, one of them RPBE), the mean absolute error was 0.41 eV (46% of the mean size) in rev-vdW-DF2, 0.50 (55%) in r²SCAN+rVV10, 0.35 (39%) in optB88-vdW and 0.16 (18%) in RPBE. On average rev-vdW-DF2 put the 7 from the gas 0.56 eV (77%) too low, the 5 splittings on the surface 0.29 eV (31%) too low and the 3 recombinations 0.28 eV (22%) too high. In rev-vdW-DF2, 29 differences between them of over 0.2 eV (0.87 on average) were 58% off, and 86% had the right sign. So rev-vdW-DF2 missed our pass mark (0.2 eV and 25%, with differences under 50% off and 85% right in sign). RPBE met it. Trends between faces are barely tested. No measured case had a halogen, a precursor or a large ligand, or was on Mo or a silicide.", "In all 26 whole reactions that were checked against tabulated enthalpies (of metal halides, carbonyls and RuO₄), all four methods put the way from the gaseous precursor to the film too far uphill, by a mean 1.6 to 1.9 eV a molecule (47% to 57% of the mean size). Their spread doesn't show this error, and how it's shared among the steps is unknown.", "That check is of clean faces. Among spectators only two values were checked, water's binding among O on Ru and CO's barrier to burning among O on Rh (with 0.44 of a layer, against the measured 0.5), and the mean absolute error was 0.18 eV (20% of the mean size) in rev-vdW-DF2, 0.33 (37%) in r²SCAN+rVV10, 0.18 (21%) in optB88-vdW and 0.27 (30%) in RPBE. These are too few for a pass.", "A lower arrangement may exist. A fragment that is no step's reactant has seldom had such a start.", "Of 161 random states and tops on covered faces, a search twice as long from another seed found one lower by over 0.1 eV for 29 (18%), by 1.12 eV at most, and only a higher one for 25. It found one for 1 of the 2 that had none.", "In 14 random cases with no spin in the narrower cells, VASP's r²SCAN+rVV10 gave the saddles' heights over their two ends within 0.008 eV of this program's on average (1.0% of their mean size), and 0.04 eV at worst."], "outcome": "The top is a saddle that was converged on DFT's forces, with a negative curvature along its mode. DFT relaxations from its two sides gave the structures before and after it. Those could stop at 0.05 eV/Å, so either may be a shelf and no true minimum.", "top_above_the_reactants_eV": {"covered": {"rev-vdW-DF2": 1.58, "r²SCAN+rVV10": 1.73, "optB88-vdW": 1.82, "RPBE": 3.91, "range": "2.33 eV, 103% of their mean size (0.24 eV without RPBE)"}, "clean": {"rev-vdW-DF2": 0.52, "r²SCAN+rVV10": 0.57, "optB88-vdW": 0.53, "RPBE": 0.55}}, "top_above_the_free_molecule_eV": {"covered": {"rev-vdW-DF2": 1.11, "r²SCAN+rVV10": 1.15, "optB88-vdW": 1.17, "RPBE": 4.3, "range": "3.19 eV, 165% of their mean size (0.06 eV without RPBE)", "signs": "agree"}, "clean": {"rev-vdW-DF2": -0.72, "r²SCAN+rVV10": -0.69, "optB88-vdW": -0.55, "RPBE": 1.43}}, "rise_of_the_top_from_the_clean_face_eV": {"rev-vdW-DF2": 1.83, "r²SCAN+rVV10": 1.84, "optB88-vdW": 1.72, "RPBE": 2.87, "range": "1.15 eV, 56% of their mean size (0.12 eV without RPBE)", "signs": "agree"}, "rates": {"about": "By transition-state theory, at kT/h over the highest in free energy of the top and the two sides, with no tunnelling, diffusion or count of equivalent paths. Where two fragments meet, a constant is per site, and is to be multiplied by both coverages. The adsorbate's atoms vibrate harmonically on a rigid slab, with imaginary modes and those under 50 cm⁻¹ raised to that, which understates the entropy of what is loosely bound. They leave out the layer's own vibrations and the entropy of its arrangements. The products apart have no energy here, so no rise to them is counted.", "°C": [200, 300, 400], "forward": {"rev-vdW-DF2_zero_point_change_to_the_top_eV": -0.04, "rev-vdW-DF2_prefactor_over_the_top_at_300_°C_per_s": "2.8e+08", "log10_rate_constant_per_s": {"rev-vdW-DF2": [-7.8, -5.1, -3.1], "r²SCAN+rVV10": [-9.5, -6.4, -4.3], "optB88-vdW": [-10.4, -7.2, -5.0], "RPBE": [-32.7, -25.6, -20.6], "range": [24.9, 20.5, 17.5], "range_without_RPBE": [2.6, 2.1, 1.9]}}, "from_the_gas": {"about": "Of an ideal gas that is trapped at every collision, and then either leaves or takes this step, on 15 sites a nm². It assumes a free way to where the path begins, which may be a ready hole in the layer, so the real chance may be orders of magnitude lower.", "collisions_per_site_and_s_at_10_Pa": [4700.0, 4300.0, 3900.0], "log10_chance_per_collision_if_the_way_in_is_free": {"rev-vdW-DF2": [-20.6, -18.6, -17.1], "r²SCAN+rVV10": [-21.1, -19.0, -17.4], "optB88-vdW": [-21.3, -19.1, -17.5], "RPBE": [-54.6, -46.6, -41.0], "range": [34.0, 28.0, 23.9], "range_without_RPBE": [0.7, 0.5, 0.4]}}}, "in_rev-vdW-DF2": {"apart": {"Ta(CH3)3Cl2*": "it lies clear of the slab"}, "along_the_path": {"before": {"eV_against_the_top_on_the_structures_mesh": -0.69, "parting_C10–H11_Å": 1.16, "bonded": "Ta to 3 Si and 3 Ta; C to 1 Si; C to 1 Ta; H to 1 Ta; Cl to 1 Ta (×2)"}, "top": {"eV_against_the_top_on_the_structures_mesh": 0.0, "parting_C10–H11_Å": 1.69, "bonded": "Ta to 3 Si and 3 Ta; C to 1 Si; C to 1 Ta; H to 1 Ta; Cl to 1 Ta (×2)"}, "after": {"eV_against_the_top_on_the_structures_mesh": -0.28, "parting_C10–H11_Å": 2.29, "bonded": "Ta to 3 Si and 3 Ta; C to 1 Si; C to 1 Ta; H to 2 Ta; Cl to 1 Ta (×2)"}}, "at_the_top": {"bonds_to_the_slab_Å": {"Ta1–Si(s)": [2.49, 2.49, 3.08], "Ta1–Ta(s)": [3.21, 3.27, 3.32], "C2–Si(s)": [1.96], "C10–Ta(s)": [2.36], "H11–Ta(s)": [1.86], "Cl14–Ta(s)": [2.57], "Cl15–Ta(s)": [2.55]}, "own_bonds_Å": {"Ta1–C2": 2.52, "Ta1–H5": 2.19, "Ta1–C6": 2.27, "Ta1–C10": 2.21, "Ta1–Cl14": 2.55, "Ta1–Cl15": 2.54}, "bader_charge_e": -1.55, "bader_charges_e": {"Ta1": 1.59, "C2": -0.7, "C6": -0.37, "C10": -0.63, "Cl14": -0.63, "Cl15": -0.61}, "work_function_eV": {"the_layer_alone": 3.65, "with_it": 3.98}, "wavenumbers_cm-1": "954i 90 107 125 143 172 180 191 207 228 238 250 271 276 319 337 386 423 447 473 486 547 614 635 678 727 756 818 912 1177 1246 1339 1348 1392 1406 1408 1578 2824 2903 2946 2967 2970 2980 2986 3071", "to_the_nearest_spectators_Å": ["H3–H(l) 2.14", "H12–H(l) 2.20", "Cl14–H(l) 2.46"], "structure_Å": "Ta1 0.00 0.00 0.99; C2 -1.97 1.52 1.34; H3 -1.85 2.59 1.55; H4 -3.03 1.22 1.34; H5 -1.52 1.00 2.21; C6 -0.11 -0.20 3.24; H7 0.28 -1.21 3.47; H8 0.54 0.52 3.76; H9 -1.11 -0.15 3.71; C10 -1.81 -1.26 1.15; H11 -1.92 -2.65 0.19; H12 -2.77 -0.77 1.39; H13 -1.71 -2.06 1.89; Cl14 0.94 2.33 1.36; Cl15 2.39 -0.47 1.69; Si(s) 0.39 -0.21 -2.06; Ta(s) -1.87 -1.42 -1.20; Ta(s) 1.13 2.23 -1.19; Ta(s) 2.63 -0.65 -0.84; Si(s) -1.40 1.39 -0.53; Si(s) 0.51 -2.23 -0.01; H(l) -3.13 4.09 2.38; H(l) -4.67 -1.29 2.37; H(l) 1.28 4.69 2.01"}}, "notes": ["Ta(CH3)3Cl2* is bound differently on the clean face (Ta to 3 Si and 3 Ta; C to 1 Si; C to 1 Ta; H to 1 Ta; Cl to 1 Ta (×2)), so the two faces' values are of unlike states.", "In RPBE the reactant lies above the free molecule at this structure, so barriers and rates from that state mean little there."], "notes_on_the_results": {"doubts": ["Ta(CH3)3Cl2*, with the layer, moves an atom of the slab by about 1.2 Å, so it doesn't simply lie on the face as that was cut.", "The top, with the layer, moves an atom of the slab by about 1.59 Å, so it doesn't simply lie on the face as that was cut."]}, "run_times": ["a search for a fragment's layers with the learned potential PET-MAD (167 atoms): 6,184 s on 16 vCPUs (AMD EPYC).", "anneals by molecular dynamics, and relaxations with a learned potential, and not DFT (127 atoms): 109 s on one shared H100.", "relaxations with a learned potential, and not DFT (127 atoms): 2 s on one shared H100.", "rev-vdW-DF2 relaxation of a slab in our DFT code, 5 runs (127 atoms): 189 to 689 s each on 16 vCPUs (AMD EPYC, Intel Xeon).", "rev-vdW-DF2 single point on a slab in our DFT code, with a search for lower electronic states, 3 runs (127 to 142 atoms): 50 to 1,253 s each on 16 vCPUs (AMD EPYC, Intel Xeon).", "a search for a fragment's poses with the learned potential PET-MAD (102 atoms): 1,146 s on 16 vCPUs (AMD EPYC).", "a search for a step's saddles with the learned potential PET-MAD, 2 runs (102 to 142 atoms): 1,186 to 5,782 s each on 16 vCPUs (Intel Xeon).", "a search for a fragment's poses among spectators with the learned potential PET-MAD (142 atoms): 2,884 s on 16 vCPUs (Intel Xeon).", "rev-vdW-DF2 search for a saddle and its ends in our DFT code, with the learned potential PET-MAD choosing the steps (142 atoms): 2,039 s on 16 vCPUs (AMD EPYC).", "r²SCAN+rVV10 single point on a slab in our DFT code, with a search for lower electronic states, 2 runs (127 to 142 atoms): 261 to 306 s each on 16 vCPUs (AMD EPYC).", "optB88-vdW single point on a slab in our DFT code, with a search for lower electronic states, 2 runs (127 to 142 atoms): 125 to 139 s each on 16 vCPUs (AMD EPYC, Intel Xeon).", "RPBE single point on a slab in our DFT code, with a search for lower electronic states, 2 runs (127 to 142 atoms): 81 to 96 s each on 16 vCPUs (AMD EPYC, Intel Xeon).", "rev-vdW-DF2 force constants of an adsorbate by finite differences in our DFT code, 3 runs (142 atoms): 791 to 2,407 s each on 16 vCPUs (AMD EPYC, Intel Xeon)."]}